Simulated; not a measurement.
{"step": "HCOOH* + Cl* → HCOO* + HCl*", "covered_by": "Cl*, 6 in the cell, or 6.0 a nm²", "face": "Rh(111)", "about": "Part of a network of reactions for the thermal atomic layer deposition of Rh on itself. The slab was cut from the crystal at rev-vdW-DF2's lattice (a = 3.811 Å), and is 6.6 Å thick, with its lowest 50% of atoms held. In rev-vdW-DF2's tests of this slab with Cl, CO and an adatom, a finer k-mesh than the energies' moved an energy of adsorption by up to 0.01 eV (0.6%), a wider cell (where the site was the same) by 0.04 eV (2.1%), and more held layers by 0.06 eV (3.0%), where the percentages are of those energies' mean size. The clean slab has no moment in rev-vdW-DF2, but r²SCAN+rVV10 has a magnetic state that is 3 meV an atom lower, which isn't used.", "method": "Plane-wave PAW DFT in our DFT code. rev-vdW-DF2 made the structures and vibrations, from starts that learned potentials proposed, and r²SCAN+rVV10, optB88-vdW and RPBE are single points on those structures. optB88-vdW is close kin to rev-vdW-DF2, so their agreement shows little. RPBE has no dispersion, so it binds large fragments too weakly, to the slab and to each other. A star marks what is adsorbed. Energies are electronic, with no zero-point energy unless they say so. PET-MAD ran with D3 dispersion. The slab is Rh64, with its lowest 32 atoms held, in a cell of 1.01 nm² by 22.5 Å, with a dipole correction. Its k-mesh is 2×2 shifted for structures and 3×3 shifted for energies, which are extrapolated from a Gaussian smearing of 0.2 eV. Each energy had a search for lower electronic states. rev-vdW-DF2's also tested for a magnet, and the other methods have spin only where it found one. In a bond or a structure the slab's atoms are marked (s) and the layer's (l), and z is from the slab's highest atom under the layer alone. Atoms count as bonded within 1.22 times the sum of their covalent radii plus 0.1 Å, and hollows of different stacking aren't told apart. Wavenumbers are with the slab held still, so by the reduced mass the stretch of a bond to one of its atoms is too low, by up to about half where that atom is much the lighter. The layer is held still too, so the stretch of a heavy atom's bond to one of its light atoms can be several times too low. The layer's copies are spectators, and whatever the equation names is added to them. Every structure has that same count, which stay whole on the slab but are arranged anew, and its energy is taken against the layer alone, as its own search arranged it, which needn't be the lowest way. What is added can squeeze the spectators into the rest of a small cell, which can cost more than on a wide face at this coverage. Only a metal atom that is added, bare or in a complex, may bond to spectators, and not if one of its ligands is their like. Any other bond to one counts as another species, and so as another step. Whether such a layer would form, or last at a process's temperature, isn't tested here. Each reactant and product is at its lowest found, in a cell of its own with the whole layer.", "the_layer_alone_in_rev-vdW-DF2": {"copies_by_their_bonds": {"Cl to 3 Rh": 4, "Cl to 2 Rh": 2}}, "search": "The learned potential PET-MAD began 18 scans and 40 guesses with the bonds half made, tried tops in 64 further arrangements of the spectators, and refined the lowest. DFT tried 3 of its lowest paths, and a lower one may exist. Moves between sites, of the spectators too, are taken to be faster than the step.", "known_errors": ["Against 15 barriers of small molecules on Ru, Rh, Ir and NiAl, derived from measurements (three are those of functionals that match molecular beams, one of them RPBE), the mean absolute error was 0.41 eV (46% of the mean size) in rev-vdW-DF2, 0.50 (55%) in r²SCAN+rVV10, 0.35 (39%) in optB88-vdW and 0.16 (18%) in RPBE. On average rev-vdW-DF2 put the 7 from the gas 0.56 eV (77%) too low, the 5 splittings on the surface 0.29 eV (31%) too low and the 3 recombinations 0.28 eV (22%) too high. In rev-vdW-DF2, 29 differences between them of over 0.2 eV (0.87 on average) were 58% off, and 86% had the right sign. So rev-vdW-DF2 missed our pass mark (0.2 eV and 25%, with differences under 50% off and 85% right in sign). RPBE met it. Trends between faces are barely tested. No measured case had a halogen, a precursor or a large ligand, or was on Mo or a silicide.", "That check is of clean faces. Among spectators only two values were checked, water's binding among O on Ru and CO's barrier to burning among O on Rh (with 0.44 of a layer, against the measured 0.5), and the mean absolute error was 0.18 eV (20% of the mean size) in rev-vdW-DF2, 0.33 (37%) in r²SCAN+rVV10, 0.18 (21%) in optB88-vdW and 0.27 (30%) in RPBE. These are too few for a pass.", "A lower arrangement may exist. A fragment that is no step's reactant has seldom had such a start.", "Of 161 random states and tops on covered faces, a search twice as long from another seed found one lower by over 0.1 eV for 29 (18%), by 1.12 eV at most, and only a higher one for 25. It found one for 1 of the 2 that had none.", "In 14 random cases with no spin in the narrower cells, VASP's r²SCAN+rVV10 gave the saddles' heights over their two ends within 0.008 eV of this program's on average (1.0% of their mean size), and 0.04 eV at worst."], "outcome": "The top is a saddle that was converged on DFT's forces, with a negative curvature along its mode. DFT relaxations from its two sides gave the structures before and after it. Those could stop at 0.05 eV/Å, so either may be a shelf and no true minimum.", "top_above_the_reactants_eV": {"covered": {"rev-vdW-DF2": 0.87, "r²SCAN+rVV10": 0.92, "optB88-vdW": 0.81, "RPBE": 1.03, "range": "0.22 eV, 24% of their mean size (0.11 eV without RPBE)"}, "clean": {"rev-vdW-DF2": 0.95, "r²SCAN+rVV10": 1.01, "optB88-vdW": 0.84, "RPBE": 0.81}}, "top_above_the_products_eV": {"covered": {"rev-vdW-DF2": 0.45, "r²SCAN+rVV10": 0.5, "optB88-vdW": 0.42, "RPBE": 0.52, "range": "0.10 eV, 21% of their mean size (0.08 eV without RPBE)"}, "clean": {"rev-vdW-DF2": 0.05, "r²SCAN+rVV10": 0.07, "optB88-vdW": 0.02, "RPBE": -0.06}}, "reaction_energy_eV": {"covered": {"rev-vdW-DF2": 0.42, "r²SCAN+rVV10": 0.42, "optB88-vdW": 0.38, "RPBE": 0.51, "range": "0.13 eV, 30% of their mean size (0.04 eV without RPBE)", "signs": "agree"}, "clean": {"rev-vdW-DF2": 0.9, "r²SCAN+rVV10": 0.95, "optB88-vdW": 0.82, "RPBE": 0.87}}, "rise_of_the_top_from_the_clean_face_eV": {"rev-vdW-DF2": 0.55, "r²SCAN+rVV10": 0.59, "optB88-vdW": 0.47, "RPBE": 1.02, "range": "0.55 eV, 84% of their mean size (0.12 eV without RPBE)", "signs": "agree"}, "rates": {"about": "By transition-state theory, at kT/h over the highest in free energy of the top and the two sides, with no tunnelling, diffusion or count of equivalent paths. Where two fragments meet, a constant is per site, and is to be multiplied by both coverages. The adsorbate's atoms vibrate harmonically on a rigid slab, with imaginary modes and those under 50 cm⁻¹ raised to that, which understates the entropy of what is loosely bound. They leave out the layer's own vibrations and the entropy of its arrangements.", "°C": [200, 300, 400], "forward": {"rev-vdW-DF2_zero_point_change_to_the_top_eV": -0.1, "rev-vdW-DF2_prefactor_over_the_top_at_300_°C_per_s": "3.8e+12", "log10_rate_constant_per_s": {"rev-vdW-DF2": [4.3, 5.8, 6.8], "r²SCAN+rVV10": [3.8, 5.3, 6.5], "optB88-vdW": [5.0, 6.3, 7.3], "RPBE": [2.6, 4.3, 5.6], "range": [2.4, 2.0, 1.7], "range_without_RPBE": [1.2, 1.0, 0.8]}}, "backward": {"rev-vdW-DF2_zero_point_change_to_the_top_eV": -0.01, "rev-vdW-DF2_prefactor_over_the_top_at_300_°C_per_s": "7.4e+12", "log10_rate_constant_per_s": {"rev-vdW-DF2": [8.1, 9.0, 9.6], "r²SCAN+rVV10": [7.6, 8.6, 9.2], "optB88-vdW": [8.4, 9.2, 9.8], "RPBE": [7.4, 8.3, 9.0], "range": [1.0, 0.9, 0.8], "range_without_RPBE": [0.8, 0.6, 0.6]}}}, "in_rev-vdW-DF2": {"apart": {"HCOOH*": "O to 1 Rh", "Cl*": "Cl to 2 Rh", "HCl*": "Cl to 1 Rh", "HCOO*": "O to 1 Rh (×2)"}, "along_the_path": {"before": {"eV_against_the_top_on_the_structures_mesh": -0.33, "parting_O4–H5_Å": 1.05, "forming_H5–Cl6_Å": 1.86, "bonded": "O to 1 Rh (×2); Cl to 1 Rh"}, "top": {"eV_against_the_top_on_the_structures_mesh": 0.0, "parting_O4–H5_Å": 2.56, "forming_H5–Cl6_Å": 1.31, "bonded": "O to 1 Rh (×2); Cl to 1 Rh"}, "after": {"eV_against_the_top_on_the_structures_mesh": -0.04, "parting_O4–H5_Å": 3.23, "forming_H5–Cl6_Å": 1.33, "bonded": "O to 1 Rh (×2); Cl to 1 Rh"}}, "at_the_top": {"bonds_to_the_slab_Å": {"O1–Rh(s)": [2.08], "O4–Rh(s)": [2.1], "Cl6–Rh(s)": [2.53]}, "own_bonds_Å": {"O1–C2": 1.27, "C2–H3": 1.11, "C2–O4": 1.27, "H5–Cl6": 1.31}, "bader_charge_e": -0.39, "bader_charges_e": {"O1": -1.08, "C2": 1.58, "H3": 0.09, "O4": -1.09, "H5": 0.33, "Cl6": -0.22}, "work_function_eV": {"the_layer_alone": 5.45, "with_it": 5.28}, "wavenumbers_cm-1": "268i 84 95 120 128 135 166 315 316 350 482 744 957 1296 1318 1489 2656 2951", "to_the_nearest_spectators_Å": ["H5–Cl(l) 2.62", "O4–Cl(l) 3.27", "C2–Cl(l) 3.57"], "structure_Å": "O1 0.00 0.00 2.08; C2 -0.58 0.97 2.64; H3 -0.57 0.97 3.75; O4 -1.18 1.95 2.10; H5 -3.34 3.17 2.73; Cl6 -4.24 2.24 2.53; Rh(s) 0.06 -0.15 0.01; Rh(s) -1.29 2.18 0.02; Rh(s) -4.01 2.19 0.01; Cl(l) -3.23 5.68 1.99; Cl(l) 0.26 4.88 2.25; Cl(l) 2.71 2.16 1.96"}}, "notes": ["Where a top lies below the reactants or the products, the barrier is only the rise to the higher of those."], "doubts": ["Some of these results are doubtful; see the notes after them."], "notes_on_the_results": {"doubts": ["In rev-vdW-DF2 1 of 5 starts of HCOOH* on the clean face didn't stay as they were. The lowest of those became COOH* + H*, 0.43 eV below the given state, which may be short-lived."]}, "run_times": ["a search for a fragment's layers with the learned potential PET-MAD (80 atoms): 1,320 s on 16 vCPUs (AMD EPYC).", "anneals by molecular dynamics, and relaxations with a learned potential, and not DFT (70 atoms): 82 s on one shared H100.", "relaxations with a learned potential, and not DFT (70 atoms): 1 s on one shared H100.", "rev-vdW-DF2 relaxation of a slab in our DFT code, 4 runs (70 atoms): 43 to 54 s each on 16 vCPUs (AMD EPYC).", "rev-vdW-DF2 single point on a slab in our DFT code, with a search for lower electronic states, 3 runs (70 to 76 atoms): 22 to 1,044 s each on 16 vCPUs (AMD EPYC, Intel Xeon).", "a search for a fragment's poses with the learned potential PET-MAD (69 atoms): 564 s on 16 vCPUs (AMD EPYC).", "a search for a step's saddles with the learned potential PET-MAD, 2 runs (70 to 76 atoms): 1,781 to 2,945 s each on 16 vCPUs (AMD EPYC, Intel Xeon).", "a search for a fragment's poses among spectators with the learned potential PET-MAD (75 atoms): 497 s on 16 vCPUs (AMD EPYC).", "rev-vdW-DF2 search for a saddle and its ends in our DFT code, with the learned potential PET-MAD choosing the steps (76 atoms): 1,069 s on 16 vCPUs (AMD EPYC).", "r²SCAN+rVV10 single point on a slab in our DFT code, with a search for lower electronic states, 2 runs (70 to 76 atoms): 106 to 545 s each on 16 vCPUs (AMD EPYC, Intel Xeon).", "optB88-vdW single point on a slab in our DFT code, with a search for lower electronic states, 2 runs (70 to 76 atoms): 40 to 55 s each on 16 vCPUs (AMD EPYC).", "RPBE single point on a slab in our DFT code, with a search for lower electronic states, 2 runs (70 to 76 atoms): 27 to 46 s each on 16 vCPUs (AMD EPYC).", "rev-vdW-DF2 force constants of an adsorbate by finite differences in our DFT code (76 atoms): 1,480 s on 16 vCPUs (Intel Xeon)."]}